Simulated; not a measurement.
{"formula": "CsReBr6", "space_group": "C2/c", "property": "relaxed structure and formation energy", "method": {"name": "r²SCAN+rVV10", "program": "dft"}, "notes": ["A learned potential took the relaxation's first steps, and DFT finished it. No distortion of lower symmetry was looked for, except any that an order of spins or orbitals brings, so the crystal may be unstable against one.", "The values with spin–orbit coupling rest on a further run, with no atom moved and the spins started along c. All the others leave it out.", "The hull is built from a list of measured and predicted phases of these elements, in the same method. Most of those were relaxed by a learned potential and then loosely by DFT, which in a few left the potential's cell as it was.", "In our tests the cohesive energies of 22 transition metals missed by 0.4 eV per atom on average, and a compound carries its elements' errors in proportion.", "The states at the Fermi level are averaged over about 0.1 eV.", "A label such as Br1 counts that element's sites, in the structure's order.", "The formation energy is relative to bcc Cs, hcp Re and solid Br₂.", "Our list of phases has no other structure of this formula, so none was compared.", "Without a U, r²SCAN+rVV10 can turn an insulating oxide or halide with moments into a metal.", "The magnetic orders were compared without spin–orbit coupling, which is strong on Re, and can change which is lowest.", "r²SCAN+rVV10 can give a metal moments that are too large, or that the real one lacks, and can choose the wrong order."], "structure": {"cell": {"a": 12.308, "b": 6.46, "c": 12.754, "beta": 101.59}, "sites": [["Cs", "4e", 0, 0.0976, 0.25], ["Re", "4c", 0.25, 0.25, 0], ["Br", "8f", 0.0745, 0.3966, 0.8966], ["Br", "8f", 0.1494, 0.0657, 0.5366], ["Br", "8f", 0.2122, 0.4173, 0.1648]], "relaxed_in": "r²SCAN+rVV10", "before_relaxation": {"source": "a calculated one from the Alexandria database", "space_group": "C2/c", "cell": {"a": 12.711, "b": 6.86, "c": 13.328, "beta": 102.65}, "sites": [["Cs", "4e", 0, 0.1083, 0.25], ["Re", "4c", 0.25, 0.25, 0], ["Br", "8f", 0.0755, 0.3798, 0.8976], ["Br", "8f", 0.1558, 0.051, 0.538], ["Br", "8f", 0.2133, 0.411, 0.1576]]}}, "values": {"formation_energy_eV_per_atom": -0.84, "energy_above_hull_meV_per_atom": 12, "cohesive_energy_eV_per_atom": 3.05, "band_gap_eV": 0.0, "states_at_fermi_level_per_eV_per_atom": 0.48, "unenhanced_sommerfeld_coefficient_mJ_per_K2_per_mol_of_atoms": 1.12, "density_g_per_cm3": 5.34, "volume_Å3_per_atom": 31.04, "magnetic_order": "ferromagnetic", "kind_of_order_is_decided_in_this_method": true, "net_moment_μB_per_formula_unit": 2.0, "formation_energy_with_spin_orbit_eV_per_atom": -0.836, "band_gap_with_spin_orbit_eV": 0.0, "states_at_fermi_level_with_spin_orbit_per_eV_per_atom": 0.48, "dimensions_of_bonding": 3, "is_polar": false, "nearest_neighbours_Å": {"Re–Br": 2.48, "Cs–Br": 3.66}, "neighbours": {"Cs": "12 Br at 3.66 to 3.78 Å [CsBr₁₂ anticuboctahedron]", "Re": "6 Br (4 at 2.48 and 2 at 2.49 Å) [ReBr₆ octahedron]", "Br1": "1 Re at 2.48 Å and 2 Cs at 3.72 and 3.78 Å", "Br2": "1 Re at 2.48 Å and 2 Cs at 3.73 and 3.75 Å", "Br3": "1 Re at 2.49 Å and 2 Cs at 3.66 and 3.68 Å"}, "lowest_mixture_of_other_formulas": [{"formula": "Cs2ReBr6", "space_group": "Fm-3m", "share_of_atoms": 0.562, "formation_energy_eV_per_atom": -1.277, "structure_is_by_analogy": true}, {"formula": "ReBr5", "space_group": "P-1", "share_of_atoms": 0.375, "formation_energy_eV_per_atom": -0.356, "structure_is_from": "OQMD"}, {"formula": "Br2", "share_of_atoms": 0.062}], "energy_above_that_mixture_meV_per_atom": 12}, "notes_on_the_results": {"on_the_method": {"known_error": "On compounds with a large volume per atom in our tests, it missed measured formation enthalpies by 0.06 eV per atom and volumes by 1.7% on average. Its competing phases and elements may have used any of our builds. Put on one zero, their energies agreed within 0.13 meV per atom in nine of ten, but about one magnetic run in fifty ended in another state."}}, "run_times": {"relaxation_and_ground_state": ["The learned potential PET-MAD, first guess at the structure, which DFT may not use (16 atoms): 14 s on 4 vCPUs (Intel Xeon).", "r²SCAN+rVV10 single point, 19 runs: from 5 s (16 atoms, 24 k-points, spin-polarised) to 58 s (32 atoms, 30 k-points, spin-polarised, light settings) on 16 vCPUs, summing to 8.4 min.", "r²SCAN+rVV10 relaxation (16 atoms, 72 k-points, spin-polarised, 5 steps): 16 s on 16 vCPUs (AMD EPYC).", "r²SCAN+rVV10 single point with band energies, 4 runs (16 atoms, 192 k-points, spin-polarised): from 19 s (bands at 26 k-points) to 79 s (bands at 149 k-points) on 16 vCPUs, summing to 2.3 min.", "r²SCAN+rVV10 single point with density of states (16 atoms, 50 k-points, 400-point k-mesh for the density of states, spin-polarised): 18 s on 16 vCPUs (AMD EPYC).", "r²SCAN+rVV10+SOC single point with density of states (16 atoms, 50 k-points, 400-point k-mesh for the density of states): 61 s on 16 vCPUs (AMD EPYC).", "Together these used 3.3 vCPU-hours."]}}